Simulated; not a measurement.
{"formula": "AuSH", "space_group": "Aem2", "property": "refractive index and optical absorption", "method": {"name": "r²SCAN+rVV10 by independent particles, moved to HSE06's gap, without excitons, local fields, phonons or spin–orbit coupling", "program": "dft", "known_error": "In our tests on 54 crystals with direct gaps over 1.2 eV, it missed the refractive index measured below the gap by 3% on average, while Abbe numbers were about a quarter too high, and absorption near the edge was often only half the measured."}, "notes": ["Local fields would lower the index and the absorption most for light polarised perpendicular to its chains. If p, d or f levels of Au form a band edge, spin–orbit coupling mixes them, which can shrink the spread between polarisations.", "The onsets share the error of HSE06's gap. In our tests on 150 semiconductors to which it gave 1 to 4 eV, HSE06 missed the measured gap by 0.3 eV on average, and was up to about 1 eV too narrow in ionic ones.", "Coordinates of k are in the reciprocal axes of the conventional cell.", "The remaining notes are on the crystal's structure and ground state.", "The gap in r²SCAN+rVV10 is typically 20 to 30% too narrow, by our tests.", "With spin–orbit coupling a gap in r²SCAN+rVV10 is usually too narrow, so it needn't be nearer the real one than the gap without."], "caution": "Some of these results are doubtful; see the notes after them.", "values": {"refractive_index_at_long_wavelengths": 2.49, "electronic_permittivity": 6.2, "refractive_index_at_589_nm": 2.69, "refractive_index_at_589_nm_by_polarisation": {"along a": 2.45, "along b": 2.61, "along c": 2.99}, "birefringence_at_long_wavelengths": 0.335, "birefringence_at_589_nm": 0.547, "abbe_number": null, "onset_of_direct_absorption_at_1_per_μm_eV": 2.6, "onset_above_band_gap_eV": 0.17, "onset_of_direct_absorption_at_10_per_μm_eV": 3.21, "direct_absorption_at_589_nm_per_μm": 0, "efficiency_of_an_ideal_solar_cell_0.5_μm_thick_by_direct_absorption_percent": 9.6}, "structure": {"cell": {"a": 4.968, "b": 6.996, "c": 6.16}, "sites": [["Au", "4a", 0, 0, 0], ["H", "4c", 0.4011, 0.25, 0.1936], ["S", "4c", 0.3026, 0.25, 0.9875]], "relaxed_in": "r²SCAN+rVV10", "starting_structure": "a calculated one from the Open Quantum Materials Database"}, "ground_state": {"method": "r²SCAN+rVV10", "program": "dft", "energy_above_hull_meV_per_atom": 0, "magnetic_order": "none"}, "notes_on_the_results": {"notes": ["Every transition is moved up by 0.55 eV, which makes the least direct gap 2.59 eV, as in HSE06. The band gap in HSE06 is 2.44 eV, and without phonons nothing is absorbed between the two.", "The transition across r²SCAN+rVV10's least direct gap, at a point near k = (0.02, 1, 0), is allowed: its Kane energy 2|p|²/m is 3.48 eV, as a mean over polarisations (0.44 along a, 0.00 along b and 10 along c). Another strong transition lies only 0.10 eV higher, and isn't counted.", "Some polarisation reaches 1 per μm at 2.59 eV, and at 2.87 eV all of them do, a spread of 0.28 eV. By axis, it is first reached at 2.68 eV along a, 2.87 eV along b and 2.59 eV along c.", "Up to 10 eV, the mean ε₂, smoothed by 0.1 eV, has peaks of 6.7 at 4.1 eV and 7.6 at 5.2 eV.", "The mean index rises by 0.2486 from 656 to 486 nm, for an Abbe number of 6.8, which doesn't count, since the crystal absorbs at or near those wavelengths.", "Sunlight (AM1.5G) offers 7.0 mA/cm² above the band gap of 2.44 eV, of which a film 500 nm thick on a mirror, with no reflection at its front, absorbs 4.9 by direct transitions. With only the radiative loss of a perfect absorber with that gap, a film's efficiency would be 9.6%.", "Spin–orbit coupling, which is left out, narrows the least direct gap by 0.30 eV, and may move the onsets by as much."]}, "run_times": {"this_property": ["HSE06 single point with band energies (6 atoms, 108 k-points, bands at 8 k-points): 12 s on 16 vCPUs (AMD EPYC).", "r²SCAN+rVV10 single point with independent-particle optics (6 atoms, 144 k-points, 36-point k-mesh for the optics, 48 bands, k·p interpolation between the k-points): 21 s on 4 vCPUs (AMD EPYC).", "r²SCAN+rVV10 single point with independent-particle optics (6 atoms, 144 k-points, 1 k-point for the optics, 10 empty bands): 12 s on 4 vCPUs (AMD EPYC).", "Together these used 5.4 vCPU-minutes."]}}